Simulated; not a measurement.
{"formula": "CuGa2(SeO3)4", "space_group": "P2_1/c", "property": "relaxed structure and formation energy", "method": {"name": "r²SCAN+U+rVV10 (U = 3 eV on Cu)", "program": "dft", "known_error": "On oxides, oxysalts and halides of mono- and divalent Cu in our tests, each left out of the fit of its elements' energies, it missed measured formation enthalpies by 0.02 eV per atom on average. Its competing phases and elements may have used any of our builds. Put on one zero, their energies agreed within 0.13 meV per atom in nine of ten, but about one magnetic run in fifty ended in another state."}, "notes": ["The hull is built from a list of measured and predicted phases of these elements, in the same method. Most of those were relaxed by a learned potential and then loosely by DFT, which in a few left the potential's cell as it was.", "The energies of the metals with a U, and of O₂, F₂ and Cl₂, each have a shift that is fitted to measured formation enthalpies.", "A label such as Cu1 counts that element's sites, in the structure's order.", "Our list of phases has no other structure of this formula, so none was compared.", "In our tests on ten oxides and oxychlorides of divalent Cu, the gap in r²SCAN with a U missed measured ones by 0.4 eV on average, and was from 1.0 too narrow to 0.4 too wide.", "r²SCAN+U+rVV10 can choose the wrong magnetic order, or give one to a crystal that really has none."], "caution": "Some of these results are doubtful; see the notes after them.", "values": {"formation_energy_eV_per_atom": -1.215, "energy_above_hull_meV_per_atom": 0, "band_gap_eV": 2.39, "gap_is_direct": true, "least_direct_gap_eV": 2.39, "density_g_per_cm3": 4.61, "volume_Å3_per_atom": 13.46, "magnetic_order": "antiferromagnetic", "kind_of_order_is_decided_in_this_method": false, "net_moment_μB_per_formula_unit": 0.0, "dimensions_of_bonding": 2, "is_polar": false, "nearest_neighbours_Å": {"Se–O": 1.68, "Ga–O": 1.9, "Cu–O": 1.92}, "neighbours": {"Cu1 and Cu2": "6 O (4 at 1.92 to 2.00 and 2 at 2.41 to 2.47 Å)", "Ga1 and Ga2": "6 O at 1.90 to 2.14 Å [GaO₆ octahedron, uneven bonds, angles 71 to 100°]", "Se1, Se2, Se3 and Se4": "3 O at 1.68 to 1.74 Å [SeO₃ trigonal pyramid]", "O1 and O12": "1 Se at 1.73 Å, 1 Cu at 1.92 to 1.95 Å and 1 Ga at 2.00 to 2.01 Å", "O2 and O11": "1 Se at 1.74 Å and 2 Ga at 2.02 to 2.14 Å", "O3 and O10": "1 Se at 1.71 Å, 1 Ga at 1.92 Å (Se–O–Ga 129 to 131°) and 1 Cu at 2.41 to 2.47 Å", "O4 and O9": "1 Se at 1.70 Å and 1 Cu at 1.99 to 2.00 Å (Se–O–Cu 106 to 108°)", "O5, O6, O7 and O8": "1 Se at 1.68 to 1.72 Å and 1 Ga at 1.90 to 1.92 Å (Se–O–Ga 124 to 128°)"}, "shortest_distances_of_other_pairs_Å": {"Cu–Ga": 3.58, "Ga–Ga": 3.78}, "lowest_mixture_of_other_formulas": [{"formula": "Cu3Ga2(SeO3)6", "space_group": "P2_1/c", "share_of_atoms": 0.509, "formation_energy_eV_per_atom": -1.106, "structure_is_from": "the Materials Project"}, {"formula": "Ga2(SeO3)3", "space_group": "P6_3/m", "share_of_atoms": 0.491, "formation_energy_eV_per_atom": -1.298, "structure_is_by_analogy": true}], "energy_above_that_mixture_meV_per_atom": -15}, "structure": {"cell": {"a": 16.79, "b": 4.558, "c": 14.825, "beta": 115.59}, "sites": [["Cu", "2a", 0, 0, 0], ["Cu", "2b", 0.5, 0, 0], ["Ga", "4e", 0.0799, 0.0798, 0.7282], ["Ga", "4e", 0.4178, 0.6023, 0.1508], ["Se", "4e", 0.1084, 0.6063, 0.903], ["Se", "4e", 0.1812, 0.5632, 0.6605], ["Se", "4e", 0.3181, 0.0913, 0.9843], ["Se", "4e", 0.393, 0.1307, 0.2986], ["O", "4e", 0.0116, 0.7536, 0.8987], ["O", "4e", 0.0424, 0.1102, 0.3014], ["O", "4e", 0.094, 0.7121, 0.1432], ["O", "4e", 0.1271, 0.1006, 0.0475], ["O", "4e", 0.1449, 0.6309, 0.3506], ["O", "4e", 0.1798, 0.1907, 0.2449], ["O", "4e", 0.3164, 0.6783, 0.5643], ["O", "4e", 0.3535, 0.1046, 0.7111], ["O", "4e", 0.3704, 0.5728, 0.422], ["O", "4e", 0.4079, 0.2008, 0.557], ["O", "4e", 0.4562, 0.5834, 0.757], ["O", "4e", 0.4914, 0.2265, 0.887]], "relaxed_in": "r²SCAN+U+rVV10 (U = 3 eV on Cu)", "before_relaxation": {"source": "a calculated one from the Materials Project", "space_group": "P2_1/c", "cell": {"a": 17.299, "b": 4.677, "c": 15.185, "beta": 115.49}, "sites": [["Cu", "2a", 0, 0, 0], ["Cu", "2b", 0.5, 0, 0], ["Ga", "4e", 0.0793, 0.077, 0.7272], ["Ga", "4e", 0.4186, 0.5965, 0.1498], ["Se", "4e", 0.1065, 0.6088, 0.9007], ["Se", "4e", 0.1783, 0.5585, 0.6601], ["Se", "4e", 0.3208, 0.081, 0.9859], ["Se", "4e", 0.3947, 0.1293, 0.2975], ["O", "4e", 0.0113, 0.7483, 0.8997], ["O", "4e", 0.0414, 0.1053, 0.3002], ["O", "4e", 0.0936, 0.715, 0.144], ["O", "4e", 0.1244, 0.0983, 0.047], ["O", "4e", 0.1427, 0.6261, 0.3502], ["O", "4e", 0.1775, 0.1954, 0.2437], ["O", "4e", 0.319, 0.6844, 0.5661], ["O", "4e", 0.3563, 0.1043, 0.7121], ["O", "4e", 0.3737, 0.5773, 0.4245], ["O", "4e", 0.4075, 0.2046, 0.5567], ["O", "4e", 0.4574, 0.5842, 0.7575], ["O", "4e", 0.4912, 0.2347, 0.8884]]}}, "notes_on_the_results": {"notes": ["DFT reaches this structure both by itself and after a learned potential has taken the relaxation's first steps. No distortion of lower symmetry was looked for, except any that an order of spins or orbitals brings, so the crystal may be unstable against one.", "The lowest orders that were compared lie within 1 meV per magnetic atom of each other, so in this method the crystal would order only below about 10 K, if at all, unless other pairs of spins couple more strongly.", "Through its 6 O, each Cu shares edges with 2 Se, and corners with 4 Ga and 2 Se. Through its 6 O, each Ga shares an edge with 1 Se, and corners with 2 Cu, 2 Ga (Ga–O–Ga 132 to 133°) and 4 Se. Through their 3 O, Se1 and Se4 each share an edge with 1 Ga, and corners with 1 Cu and 2 Ga. Through their 3 O, Se2 and Se3 each share an edge with 1 Cu, and corners with 2 Ga.", "The strongest bonds, judged by their lengths, form layers, and the shortest contact between those is Se–O at 2.90 Å.", "The formation energy is relative to Cu's fitted energy, α-Ga, trigonal Se and O₂'s fitted energy.", "The relaxed crystal is itself among the listed phases, one from the Materials Project, and the Materials Project or the COD lists a sample in its space group.", "The magnetic order is undecided, since the lowest states are too close to rank with confidence.", "The gap depends on the order: in r²SCAN+U+rVV10 and on the same k-points, another state, with a net moment of 0.5 μB per formula unit, has a gap that is 0.07 eV narrower.", "Occupations of the d shells' natural orbitals, out of 1 for each spin, with U = 3 eV on Cu: Cu1, majority 1.00 × 2, 0.99 × 3 and minority 1.00 × 2, 0.99 × 2, 0.30; Cu2, majority 1.00 × 2, 0.99 × 3 and minority 1.00 × 2, 0.99 × 2, 0.31.", "The electrons with a U may settle in several states, and this is the lowest that a search found in this cell.", "The band gap is direct, at Γ. The conduction bands are as low at the zone-boundary point k = (0.5, 0, −0.5), to within 0.01 eV. Here k is in the reciprocal axes of the conventional cell."]}, "run_times": {"relaxation_and_ground_state": ["The learned potential PET-MAD, first guess at the structure, which DFT may not use (76 atoms): 26 s on 4 vCPUs (AMD EPYC).", "r²SCAN+U+rVV10 single point, 5 runs (76 atoms, 15 k-points, spin-polarised): from 4 s to 5 s (light settings) on one H100 GPU, summing to 21 s.", "r²SCAN+U+rVV10 single point, 4 runs (76 atoms, light settings): from 42 s (15 k-points) to 3.2 min (15 k-points, spin-polarised) on 4 vCPUs (Intel Xeon), summing to 7.0 min.", "r²SCAN+U+rVV10 single point, 5 runs (spin-polarised, light settings): from 24 s (76 atoms, 8 k-points) to 1.7 min (152 atoms, 9 k-points) on 16 vCPUs (AMD EPYC), summing to 4.5 min.", "r²SCAN+U+rVV10 search for the lowest filling of the orbitals, 2 runs (76 atoms, spin-polarised, light settings): 11 min (3 k-points) and 14 min (4 k-points) on 4 vCPUs (Intel Xeon 6975P-C).", "r²SCAN+U+rVV10 search for the lowest filling of the orbitals (76 atoms, 4 k-points, spin-polarised, light settings): 33 s on 16 vCPUs (AMD EPYC).", "r²SCAN+U+rVV10 relaxation, 3 runs (76 atoms, spin-polarised): from 85 s (15 k-points, 9 steps) to 2.3 min (48 k-points, 2 steps) on 16 vCPUs (AMD EPYC), summing to 5.2 min.", "r²SCAN+U+rVV10 relaxation (76 atoms, 15 k-points, spin-polarised, 7 steps): 8 s on one H100 GPU.", "r²SCAN+U+rVV10 single point, 14 runs (spin-polarised, light settings): from 33 s (76 atoms, 16 k-points) to 2.3 min (152 atoms, 8 k-points) on 16 vCPUs (AMD EPYC), summing to 19 min.", "r²SCAN+U+rVV10 relaxation (76 atoms, 48 k-points, spin-polarised, 2 steps): 2.7 min on 16 vCPUs (AMD EPYC).", "r²SCAN+U+rVV10 single point with band energies, 2 runs (76 atoms, 48 k-points, spin-polarised): 2.1 min (bands at 22 k-points) and 3.0 min (bands at 56 k-points) on 16 vCPUs (AMD EPYC).", "Together these used 12 vCPU-hours and 29 s of an H100."]}}